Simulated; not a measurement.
{"subject": "Diffusion of one Ni adatom on bare GaAs(110)", "series": ["Adatoms on bare GaAs(110), in which the adatom changes", "Ni adatoms on bare faces of compounds and semiconductors, in which the substrate changes"], "substrate": "The cell has Ga₃₀As₃₀ and one adatom, in 11.98 × 11.30 Å at 90°, and is 24.0 Å high. The slab was cut from the bulk crystal, with 5 atomic layers and a bare, relaxed back. The lowest 2 are held. Its lattice constants are r²SCAN+rVV10's. The clean slab was relaxed in each semilocal method, also from one random shake, which found nothing lower by over 0.02 eV.", "method": {"r²SCAN+rVV10": "Plane-wave PAW in the DFT code, with a cutoff of 510 eV (the middle of a smooth one), 2 × 2 k-points shifted off Γ, Gaussian smearing of 0.01 eV extrapolated to zero, and a dipole correction. Spin is collinear, with a free moment. Each site and saddle is converged to 0.03 eV/Å on DFT's own forces, and each saddle's DFT curvature along its path is negative or nearly zero, unless a doubt says otherwise. Forces had an SCF tolerance of 1e-6 eV an atom, which is looser than the default. Each energy had the default, and the program's search for lower electronic states.", "rev-vdW-DF2": "Converged in the same way in the same cell, with a cutoff of 420 eV. Its points began at r²SCAN+rVV10's, and it had no search of its own for other sites or paths.", "PBEsol": "Converged in the same way in the same cell, with a cutoff of 420 eV. r²SCAN+rVV10's points didn't give its barriers, so it had a search of its own, from those paths.", "HSE06+D3(BJ)": "Single points on r²SCAN+rVV10's structures, at 420 eV, with the search for lower electronic states. D3 has its published weights, under which its coefficients can jump along a path, so the barriers are HSE06's without it. Only each route's highest saddle was repeated.", "search": "The learned potential PET-OMat-S v1.0.0 and then PET-OMAD-S v1.0.0, corrected to this case's 28 r²SCAN+rVV10 points, proposed the structures. From 16 unlike places it found 1 site and traced 4 paths between sites. Exchange with the surface's atoms isn't covered. Every energy here is DFT's, but which sites a saddle joins, and the stability of each point in other directions, rest on that corrected potential. One more round let routes stop at minima beneath the surface that lie above the lowest site, and gave no clearly lower route on the corrected potential.", "left_out": "The energies have no zero-point or thermal part, and no spin–orbit coupling. The cell is neutral, and the surface has no defects but those named."}, "known_errors": ["Against 87 measured barriers on flat faces, mostly of metals, r²SCAN+rVV10's median error is 26% (0.08 eV), more often too high than too low, which misses our mark of 20%. Between cases that share an adatom or a substrate and differ by over 0.1 eV, it has the right order in 169 of 186 pairs, with a mean error of 47% of the mean difference. The measurements have errors too, and those of different laboratories sometimes differ severalfold. Only 9 of them aren't on metals (Ge(001), Si(001), TiO2(110), graphene), and there the median error is 31% (0.09 eV), or 26% in PBEsol.", "Against 26 measured adsorption energies of metal atoms, nearly all on metals, r²SCAN+rVV10's median error is 26% (0.53 eV; always guessing the measured median gives 15%), and it binds too strongly in 21. That misses our mark of 10%.", "A harder search from other starts, begun on another potential, was made for 19 random cases of this sort (4 slower ones, on the less symmetric faces above all, had not ended, and may do worse). It changed 1 of 18 barriers by over 0.03 eV (+0.12 eV), and 3 more had a value in only one of the searches. Rearranged structures are only met by chance, and it met one over 0.1 eV below the usual search's lowest in 4 of those cases. In one its lowest site was 0.1 eV (3%) lower.", "Thicker or wider slabs of this sort weren't tried with an adatom."], "meanings": "An adsorption energy is from the clean slab and the free atom, and is negative where the atom binds. A barrier for hopping is the highest saddle on the lowest route that was found from the adatom's lowest site to a copy of it, less that site's energy. A structure counts as rearranged, and not as a site, if an atom of the slab has left its place, or if the adatom lies over 2 Å below where it would touch the slab from above (by covalent radii).", "doubts": ["Some of these results are doubtful; see the notes after them."], "energies_eV": {"barrier for hopping, in the easiest direction": {"r²SCAN+rVV10": 0.609, "rev-vdW-DF2": 0.577, "HSE06": 0.447}, "adsorption energy": {"r²SCAN+rVV10": -2.601, "rev-vdW-DF2": -2.936, "HSE06+D3(BJ)": -1.856}, "adsorption energy in the rearranged structure": {"r²SCAN+rVV10": -3.718}}, "not_found": ["PBEsol has no barrier for hopping in the easiest direction, as the starts that were followed sank or reacted on the learned potential. That is no proof that DFT has no site on the surface."], "agreement_between_methods": ["The barrier for hopping spans 0.162 eV among these 3 methods, or 30% of their mean size.", "The adsorption energy spans 1.080 eV among these 3 methods, or 44% of their mean size.", "They agree on the sign of each energy that more than one of them gives."], "routes_in_r²SCAN+rVV10": {"barrier for hopping, in the easiest direction": "Routes of this height span the whole plane. On the corrected potential one of them has 1 move, of 4.0 Å, and advances by (4.0, 0.0) Å."}, "sites_and_saddles_in_r²SCAN+rVV10": {"lowest site": {"nearest_neighbours_A": "1 Ga at 2.11, 2 As at 2.23", "height_over_the_clean_slab's_outermost_atom_A": 0.73, "most_displaced_atom_of_the_slab": "Ga, by 0.30 Å", "adatom's_Bader_charge_e": 0.0, "adatom's_Hirshfeld_moment_muB": 0.0, "highest_filled_and_lowest_empty_level_at_the_sampled_k_points_from_the_vacuum_eV": {"r²SCAN+rVV10": [-4.76, -3.82], "HSE06+D3(BJ)": [-5.19, -3.64]}, "atoms_around_the_adatom_A": "Ni 0.00 0.00 0.00; Ga 0.00 -1.58 -1.40; As -2.14 0.03 -0.64; As 2.14 0.03 -0.65; Ga -2.01 1.10 -2.86; Ga 2.01 1.10 -2.86; As 0.00 2.51 -2.95"}, "saddle of the hop": {"energy_over_the_lowest_site_eV": 0.609, "nearest_neighbours_A": "1 As at 2.15, 1 Ga at 2.19", "height_over_the_clean_slab's_outermost_atom_A": 1.33, "most_displaced_atom_of_the_slab": "As, by 0.37 Å", "adatom's_Bader_charge_e": -0.03, "adatom's_Hirshfeld_moment_muB": 0.0, "highest_filled_and_lowest_empty_level_at_the_sampled_k_points_from_the_vacuum_eV": {"r²SCAN+rVV10": [-4.63, -3.65], "HSE06+D3(BJ)": [-5.17, -3.41]}, "adatom's_rough_share_of_the_motion_along_the_path": 0.9, "atoms_around_the_adatom_A": "Ni 0.00 0.00 0.00; As -1.37 1.06 -1.27; Ga 1.02 -0.60 -1.85; As 2.90 0.83 -1.33; Ga -3.19 -0.35 -1.95; Ga -1.05 2.04 -3.51"}, "rearranged structure": {"energy_over_the_lowest_site_eV": -1.117, "place": "beneath the surface", "nearest_neighbours_A": "2 Ga at 2.34, 1 As at 2.44, 2 As at 2.48, 1 Ga at 2.58", "height_over_the_clean_slab's_outermost_atom_A": -1.07, "most_displaced_atom_of_the_slab": "Ga, by 0.13 Å", "adatom's_Bader_charge_e": -0.02, "adatom's_Hirshfeld_moment_muB": 0.0, "highest_filled_and_lowest_empty_level_at_the_sampled_k_points_from_the_vacuum_eV": {"r²SCAN+rVV10": [-5.12, -3.82]}, "atoms_around_the_adatom_A": "Ni 0.00 0.00 0.00; Ga 2.07 0.95 0.51; Ga -2.07 0.95 0.51; As 0.00 2.16 1.12; As 2.00 -0.86 -1.19; As -2.00 -0.86 -1.19; Ga 0.00 -2.34 -1.07; Ga 0.00 3.33 -1.07; As 0.00 -3.51 1.10; As 0.00 2.00 -3.16; Ga 1.99 0.57 -3.17; Ga -1.99 0.57 -3.17"}}, "clean_surface": {"band_edges_on_a_Γ_centred_2x2_mesh_from_the_vacuum_eV": {"r²SCAN+rVV10": [-5.17, -4.16], "HSE06+D3(BJ)": [-5.33, -4.0]}, "the_same_at_the_k_points_of_the_adatom's_runs,_which_can_miss_the_edges": {"r²SCAN+rVV10": [-5.54, -3.85], "HSE06+D3(BJ)": [-5.7, -3.67]}}, "free_atom": {"moment_muB": {"r²SCAN+rVV10": 2.0, "rev-vdW-DF2": 2.0, "PBEsol": 2.0, "HSE06+D3(BJ)": 2.0}}, "notes_on_the_results": {"doubts": ["The search met a structure in which the atom has gone beneath the surface, or displaced or reacted with its atoms, and which is 1.12 eV lower in r²SCAN+rVV10. So any barriers are those of a metastable adatom, and the barrier to that structure, which wasn't calculated, may be lower.", "In r²SCAN+rVV10 a path between sites that is lower than the hop leads down into a rearranged structure, on the corrected potential. It wasn't counted as a hop, so the atom may well sink or react before it hops, and no rates are given.", "For the free atom, the program warned in rev-vdW-DF2 of unfinished search."]}, "run_times": ["r²SCAN+rVV10 relaxation of a clean slab (60 atoms): 88 s on 16 vCPUs (AMD EPYC).", "search for sites and paths on the learned potential PET-OMat-S v1.0.0 (61 atoms): 189 s on 8 vCPUs (Intel Xeon).", "r²SCAN+rVV10 single points that steer the search in the DFT code, 10 runs (61 atoms): 15 to 29 s each on one H100.", "search for sites and paths on the learned potential PET-OMAD-S v1.0.0, corrected to the DFT points so far, 7 runs (61 atoms): 75 to 454 s each on 8 vCPUs (AMD EPYC, Intel Xeon).", "r²SCAN+rVV10 points that settle a minimum, and its search for lower states, in the DFT code, 2 runs (61 atoms): 37 to 46 s each on one H100.", "r²SCAN+rVV10 points that settle a saddle, and its search for lower states, in the DFT code (61 atoms): 46 s on one H100.", "r²SCAN+rVV10 single point of a clean slab, with the search for lower states, in the DFT code (60 atoms): 128 s on 16 vCPUs (AMD EPYC).", "r²SCAN+rVV10 states of a free atom in the DFT code (1 atoms): 150 s on 8 vCPUs (AMD EPYC).", "r²SCAN+rVV10 single point of a clean slab, for its band edges, in the DFT code (60 atoms): 7 s on one H200.", "r²SCAN+rVV10 single points for the adatom's vibrations in the DFT code, 2 runs (61 atoms): 18 to 26 s each on one H100.", "rev-vdW-DF2 relaxation of a clean slab, 2 runs (60 atoms): 38 to 86 s each on 16 vCPUs (AMD EPYC, Intel Xeon).", "rev-vdW-DF2 single point of a clean slab, with the search for lower states, in the DFT code (60 atoms): 60 s on 16 vCPUs (AMD EPYC).", "rev-vdW-DF2 states of a free atom in the DFT code (1 atoms): 288 s on 8 vCPUs (AMD EPYC).", "rev-vdW-DF2 points that settle a minimum, and its search for lower states, in the DFT code (61 atoms): 46 s on one H100.", "rev-vdW-DF2 points that settle a saddle, and its search for lower states, in the DFT code (61 atoms): 44 s on one H100.", "PBEsol relaxation of a clean slab, 2 runs (60 atoms): 19 to 67 s each on 16 vCPUs (AMD EPYC, Intel Xeon).", "PBEsol single point of a clean slab, with the search for lower states, in the DFT code (60 atoms): 86 s on 16 vCPUs (Intel Xeon).", "PBEsol states of a free atom in the DFT code (1 atoms): 58 s on 8 vCPUs (AMD EPYC).", "PBEsol points that settle a minimum, and its search for lower states, in the DFT code, 3 runs (61 atoms): 25 to 83 s each on one H100.", "PBEsol points that settle a saddle, and its search for lower states, in the DFT code, 2 runs (61 atoms): 43 to 80 s each on one H100.", "PBEsol single points that steer the search in the DFT code, 5 runs (61 atoms): 11 to 27 s each on one H100.", "HSE06+D3(BJ) single point of a clean slab, with the search for lower states, in the DFT code (60 atoms): 33 s on one H200.", "HSE06+D3(BJ) states of a free atom in the DFT code (1 atoms): 130 s on 8 vCPUs (AMD EPYC).", "HSE06+D3(BJ) single point of a clean slab, for its band edges, in the DFT code (60 atoms): 12 s on one H200.", "HSE06+D3(BJ) single points, with the search for lower states, in the DFT code (61 atoms): 104 s on one H100."]}